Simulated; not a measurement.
{"material": "amorphous SiO₂/largely crystalline HfO₂ with an oxide layer of 75% B and 25% Sn", "family": "dipole layers between amorphous silica and largely crystalline hafnia", "design": {"dopant": "Sn", "codopant": "B", "share": 75}, "added_cations_1e14_per_cm2": {"B": 5.44, "Sn": 1.81}, "method": "Learned potentials made this structure. NEP89 quenched the two films, and PET-MAD relaxed them, and then, with every mass set to 25 u, melted the middle of the stack at 5000 K, held it at 3200 K for 4.5 ps, cooled it to 1400 K in 9 ps and then to 100 K, and relaxed it. r²SCAN at 500 eV (PAW, Γ point, dipole correction) then relaxed it for up to 12 steps, towards 0.12 eV/Å. Atoms tagged 0 stayed where the potentials put them, and those tagged 2 moved as one body. The undoped stacks' and crystalline oxides' values were calculated beforehand in the DFT code, with the same PAW files. A threshold shift is the vacuum step of a blank, which is the same stack with a layer of HfO₂, less this stack's.", "check_against_measurements": "This method missed its check: for six elements, differences between mean shifts were 0.32 V off, where 0.25 was allowed and predicting no change gives 0.44. That supports a large change's direction, and not its size. The other quantities are unchecked. No measured shift was compared for B. No measured shift was compared for Sn.", "limits": "There is no silicon channel, gate metal or fixed charge, and the layer was put at the interface by hand. The potentials have no explicit long-range electrostatics. PET-MAD's energies favour large dipoles more than r²SCAN's do, so it probably exaggerates differences between layers. The slab's free faces can set its gap. The melt's height is fixed by an assumed volume for each oxide, which the added thickness mostly repeats.", "note": "This is one small glass. Its step scatters from glass to glass by 0.6 to 1.2 V, depending on the layer, so only the mean of many is a prediction. A state's shares are as the DFT code divides it among the atoms, and another division would give other shares.", "zero_of_the_shifts": "The blank only adds HfO₂ to HfO₂, which should shift nothing, yet its vacuum step lies 0.26 ± 0.05 V from that of the stack with no layer, for an unknown cause. So the zero of these shifts is unsure by about that much, and those from the blank were mostly more negative than the measured ones. This layer's mean shift is negative from the blank and positive from the stack with no layer, so the calculation doesn't show which way it moves a threshold.", "threshold_shift_of_all_cells_V": {"mean": -0.013, "standard_error": 0.08, "cells": 111, "mean_from_the_stack_with_no_layer": 0.24}, "r2SCAN": {"vacuum_step_hafnia_less_silica_eV": -0.171, "slab_gap_eV": 0.547, "highest_filled_state_shares": {"O": 0.94, "Si": 0.0, "Hf": 0.06, "Sn": 0.0, "B": 0.0}, "lowest_empty_state_shares": {"O": 0.54, "Si": 0.03, "Hf": 0.02, "Sn": 0.4, "B": 0.01}, "threshold_shift_V": -1.509, "largest_force_left_eV_per_angstrom": 1.975, "dopants": {"B": {"effective_coordination_number": 2.79, "oxygen_bond_angstrom": 1.358, "share_of_its_oxygens_on_Si": 0.38, "share_of_its_oxygens_on_Hf": 0.5}, "Sn": {"effective_coordination_number": 3.84, "oxygen_bond_angstrom": 2.009, "share_of_its_oxygens_on_Si": 0.5, "share_of_its_oxygens_on_Hf": 0.38}}, "Si_O_Si_bridges": 42, "oxygens_on_one_Si": 12, "O_O_bonds": 0}, "structure_from_the_learned_potentials": {"cell_angstrom": [10.5, 10.5, 29.0], "elements": "O O Si O O Si O Si Si O O O Si O O O O O O O O O O Si O O O O O Si Si O Si Si O O O O Si O O O O Si Si O Si Si Si O O Si Si O Si O O O Si O O O Si O Si O O Si O O O Si O O Hf O O O Hf O Hf O O O O O O Hf O O Hf O O O O O Hf O Hf O Hf O Hf O Hf Hf O Hf Hf Hf O Hf O O Hf O O Hf O Hf O Hf O O O O O O O O Hf Hf O Hf O O O O Hf O Hf O O O O O O Sn B O O O O B B B B O O Sn O B O O O", "tags": "101110010000011110111100011001100101111000100010100000101101001000011010121221211211122112111121122211222212222121212122112212211112111222211212111111111111111111111", "positions_angstrom": [[7.214, 8.13, 11.805], [4.267, 9.809, 8.817], [2.88, 1.203, 11.866], [9.806, 3.56, 13.859], [2.995, 2.83, 11.558], [1.011, 0.326, 6.769], [6.202, 9.382, 6.896], [8.415, 0.536, 11.758], [4.406, 6.244, 7.238], [1.91, 1.123, 5.668], [3.037, 5.492, 7.629], [6.726, 3.792, 5.208], [10.164, 8.204, 6.657], [1.092, 6.587, 10.075], [9.671, 1.527, 12.086], [1.724, 0.896, 12.888], [8.597, 3.758, 11.4], [7.624, 4.59, 7.627], [2.373, 8.489, 9.928], [5.556, 7.375, 20.175], [2.674, 3.188, 14.485], [2.64, 0.546, 10.428], [8.337, 10.475, 7.887], [10.288, 6.881, 9.198], [7.386, 8.302, 8.935], [1.872, 3.914, 9.357], [8.757, 9.867, 10.659], [5.408, 3.419, 7.49], [9.9, 5.67, 8.192], [5.977, 9.051, 15.837], [7.372, 8.774, 13.319], [10.489, 1.35, 7.475], [3.357, 1.663, 6.195], [2.052, 4.024, 10.947], [8.288, 2.269, 6.555], [0.635, 3.814, 11.655], [2.934, 5.311, 11.354], [3.212, 6.223, 18.553], [8.079, 8.378, 10.437], [9.252, 4.658, 5.705], [2.946, 2.609, 7.476], [0.332, 9.541, 6.044], [6.036, 8.941, 14.197], [2.288, 4.052, 7.804], [7.985, 3.82, 6.236], [8.599, 2.178, 9.191], [7.734, 2.825, 10.413], [4.647, 9.438, 7.276], [2.748, 9.913, 9.321], [0.233, 6.815, 6.022], [1.908, 10.267, 7.994], [6.268, 4.406, 8.48], [8.918, 1.454, 7.793], [4.84, 5.424, 5.872], [2.506, 7.711, 13.338], [10.433, 8.205, 8.271], [1.484, 7.892, 12.047], [6.491, 3.738, 9.909], [7.622, 9.087, 7.55], [9.16, 7.182, 10.327], [4.16, 0.255, 6.422], [5.475, 5.844, 8.447], [9.819, 3.168, 12.32], [4.175, 7.852, 7.028], [10.364, 5.351, 6.66], [8.543, 8.26, 6.497], [1.026, 4.237, 6.803], [3.665, 5.785, 12.736], [8.467, 7.942, 14.227], [4.233, 2.712, 5.278], [7.218, 1.518, 11.225], [5.255, 3.833, 5.894], [5.746, 5.796, 18.088], [6.707, 0.704, 23.731], [6.917, 2.346, 19.677], [6.71, 4.204, 23.741], [1.456, 0.702, 23.732], [3.115, 0.546, 16.793], [2.752, 9.445, 23.363], [1.075, 10.088, 17.708], [7.139, 5.993, 19.664], [9.477, 2.452, 21.972], [5.427, 0.911, 20.125], [5.51, 2.42, 17.976], [5.851, 0.093, 16.375], [9.149, 7.704, 23.784], [6.755, 5.951, 21.779], [4.402, 4.335, 18.494], [5.522, 4.131, 20.152], [6.752, 9.454, 21.774], [1.495, 5.879, 19.536], [0.426, 0.676, 20.215], [8.255, 7.574, 20.006], [8.959, 9.761, 18.247], [6.756, 2.46, 21.777], [8.058, 4.118, 19.712], [9.48, 3.997, 18.207], [1.504, 5.948, 21.779], [2.754, 2.448, 23.365], [6.708, 7.705, 23.733], [7.638, 9.448, 19.682], [2.758, 4.028, 19.627], [8.003, 9.451, 23.358], [4.224, 9.447, 21.972], [0.09, 0.702, 22.258], [8.004, 2.45, 23.362], [2.876, 0.998, 19.405], [8.004, 5.951, 23.364], [2.753, 5.946, 23.367], [0.089, 7.701, 22.259], [3.897, 7.698, 23.79], [4.559, 0.381, 18.302], [3.902, 4.196, 23.791], [7.766, 3.394, 15.073], [5.338, 7.698, 22.262], [0.865, 7.749, 20.023], [4.226, 5.948, 21.979], [6.912, 1.932, 16.158], [1.456, 7.698, 23.735], [0.093, 4.201, 22.262], [9.753, 3.982, 16.192], [1.627, 9.625, 19.619], [9.148, 0.698, 23.783], [9.475, 9.452, 21.966], [0.247, 5.916, 17.903], [3.896, 0.693, 23.785], [1.506, 2.458, 21.778], [5.324, 2.473, 15.118], [3.418, 9.098, 18.916], [8.452, 5.868, 17.886], [4.695, 7.631, 18.349], [5.343, 4.2, 22.266], [0.242, 4.244, 20.034], [1.534, 2.393, 19.703], [3.124, 3.802, 16.882], [4.229, 2.451, 21.978], [1.502, 9.449, 21.776], [9.152, 4.199, 23.785], [5.338, 0.698, 22.26], [8.182, 2.322, 17.85], [9.704, 0.762, 17.301], [1.459, 4.201, 23.74], [0.319, 2.396, 18.113], [9.476, 5.951, 21.975], [2.458, 6.123, 13.836], [7.382, 8.304, 16.319], [4.354, 1.08, 12.559], [0.602, 10.172, 14.01], [9.567, 6.458, 17.346], [9.536, 7.281, 16.258], [2.197, 8.881, 14.349], [4.777, 8.169, 16.428], [8.507, 0.771, 15.77], [9.091, 3.655, 15.061], [1.825, 0.271, 16.734], [1.686, 7.644, 10.73], [8.441, 7.834, 15.616], [0.895, 0.743, 15.781], [3.995, 7.399, 12.602], [4.453, 2.822, 13.489], [7.945, 10.281, 13.086], [2.881, 3.459, 15.706], [4.809, 4.725, 13.112], [8.082, 0.851, 20.135], [5.976, 9.362, 18.57]]}, "structure_after_r2SCAN": {"cell_angstrom": [10.5, 10.5, 29.0], "elements": "O O Si O O Si O Si Si O O O Si O O O O O O O O O O Si O O O O O Si Si O Si Si O O O O Si O O O O Si Si O Si Si Si O O Si Si O Si O O O Si O O O Si O Si O O Si O O O Si O O Hf O O O Hf O Hf O O O O O O Hf O O Hf O O O O O Hf O Hf O Hf O Hf O Hf Hf O Hf Hf Hf O Hf O O Hf O O Hf O Hf O Hf O O O O O O O O Hf Hf O Hf O O O O Hf O Hf O O O O O O Sn B O O O O B B B B O O Sn O B O O O", "tags": "101110010000011110111100011001100101111000100010100000101101001000011010121221211211122112111121122211222212222121212122112212211112111222211212111111111111111111111", "positions_angstrom": [[7.384, 8.154, 11.792], [4.267, 9.809, 8.817], [2.634, 1.104, 11.997], [9.997, 3.515, 13.743], [2.527, 2.726, 11.838], [1.011, 0.326, 6.769], [6.202, 9.382, 6.896], [8.601, 0.494, 11.65], [4.406, 6.244, 7.238], [1.91, 1.123, 5.668], [3.037, 5.492, 7.629], [6.726, 3.792, 5.208], [10.164, 8.204, 6.657], [1.144, 6.603, 10.0], [9.787, 1.586, 11.888], [1.555, 0.355, 12.939], [8.423, 3.707, 11.442], [7.624, 4.59, 7.627], [2.384, 8.557, 10.012], [5.877, 6.899, 20.042], [2.552, 2.582, 14.79], [2.608, 0.575, 10.466], [8.337, 10.475, 7.887], [10.288, 6.881, 9.198], [7.386, 8.302, 8.935], [1.961, 3.879, 9.371], [8.904, 9.838, 10.542], [5.408, 3.419, 7.49], [9.9, 5.67, 8.192], [6.238, 8.534, 15.773], [7.753, 8.657, 13.304], [10.489, 1.35, 7.475], [3.357, 1.663, 6.195], [1.96, 4.012, 10.967], [8.288, 2.269, 6.555], [0.41, 4.078, 11.419], [2.956, 5.21, 11.418], [3.456, 5.631, 18.418], [8.16, 8.376, 10.378], [9.252, 4.658, 5.705], [2.946, 2.609, 7.476], [0.332, 9.541, 6.044], [6.398, 8.71, 14.131], [2.288, 4.052, 7.804], [7.985, 3.82, 6.236], [8.599, 2.178, 9.191], [7.658, 2.728, 10.413], [4.647, 9.438, 7.276], [2.749, 9.956, 9.338], [0.233, 6.815, 6.022], [1.908, 10.267, 7.994], [6.268, 4.406, 8.48], [8.918, 1.454, 7.793], [4.84, 5.424, 5.872], [1.842, 7.43, 13.477], [10.433, 8.205, 8.271], [1.236, 7.924, 11.99], [6.434, 3.637, 9.876], [7.622, 9.087, 7.55], [9.18, 7.135, 10.326], [4.16, 0.255, 6.422], [5.475, 5.844, 8.447], [9.786, 3.237, 12.193], [4.175, 7.852, 7.028], [10.364, 5.351, 6.66], [8.543, 8.26, 6.497], [1.026, 4.237, 6.803], [3.234, 5.606, 13.035], [8.91, 7.841, 14.177], [4.233, 2.712, 5.278], [7.27, 1.358, 11.236], [5.255, 3.833, 5.894], [5.975, 5.212, 18.024], [7.025, 0.131, 23.659], [7.182, 1.771, 19.593], [7.028, 3.63, 23.669], [1.774, 0.129, 23.66], [3.386, -0.112, 16.711], [3.069, 8.871, 23.291], [1.316, 9.518, 17.68], [7.419, 5.456, 19.58], [9.795, 1.879, 21.9], [5.788, 0.245, 20.048], [5.765, 1.852, 17.935], [6.212, -0.397, 16.261], [9.466, 7.131, 23.712], [7.073, 5.377, 21.707], [4.63, 3.745, 18.484], [5.816, 3.556, 20.072], [7.07, 8.881, 21.702], [1.775, 5.323, 19.479], [0.728, 0.125, 20.119], [8.521, 7.017, 19.925], [9.134, 9.013, 18.138], [7.074, 1.887, 21.705], [8.331, 3.549, 19.585], [9.756, 3.499, 18.13], [1.822, 5.375, 21.707], [3.072, 1.875, 23.293], [7.026, 7.132, 23.661], [7.766, 8.834, 19.628], [3.074, 3.535, 19.756], [8.321, 8.877, 23.286], [4.542, 8.873, 21.9], [0.408, 0.129, 22.186], [8.322, 1.877, 23.29], [3.183, 0.479, 19.317], [8.322, 5.378, 23.292], [3.07, 5.373, 23.295], [0.407, 7.128, 22.186], [4.215, 7.125, 23.718], [4.827, -0.185, 18.248], [4.22, 3.623, 23.719], [8.082, 2.59, 14.768], [5.656, 7.125, 22.19], [1.132, 7.192, 19.959], [4.544, 5.375, 21.907], [7.19, 1.381, 16.064], [1.773, 7.125, 23.662], [0.41, 3.628, 22.19], [9.902, 3.442, 16.109], [1.925, 9.049, 19.584], [9.466, 0.125, 23.711], [9.793, 8.879, 21.894], [0.483, 5.386, 17.83], [4.214, 0.12, 23.713], [1.824, 1.885, 21.706], [5.468, 2.227, 15.331], [3.705, 8.525, 18.863], [8.684, 5.365, 17.779], [4.951, 7.06, 18.21], [5.661, 3.627, 22.194], [0.529, 3.71, 19.942], [1.848, 1.871, 19.636], [3.003, 2.898, 17.243], [4.546, 1.878, 21.906], [1.82, 8.876, 21.704], [9.469, 3.626, 23.713], [5.655, 0.125, 22.188], [8.378, 1.759, 17.691], [9.925, 0.171, 17.518], [1.777, 3.628, 23.668], [0.501, 1.868, 18.137], [9.794, 5.378, 21.903], [1.674, 5.783, 13.744], [7.567, 7.624, 16.171], [4.122, 1.051, 12.705], [0.282, 10.175, 14.34], [9.813, 5.939, 17.254], [9.798, 6.758, 16.138], [1.195, 8.397, 14.621], [4.967, 7.698, 16.275], [9.029, 0.117, 15.692], [9.32, 3.177, 14.922], [2.073, -0.264, 16.754], [1.629, 7.685, 10.704], [8.746, 7.391, 15.53], [1.129, 0.511, 15.979], [3.528, 7.24, 13.192], [4.383, 2.627, 13.824], [8.482, 10.146, 13.074], [2.711, 2.674, 16.045], [4.361, 4.607, 13.635], [8.432, 0.248, 19.865], [6.232, 8.77, 18.344]]}, "run_times": ["melt and quench of 2 cells with the learned potential PET-MAD, 64 runs (165 atoms): 3,891 to 7,274 s each on 4 vCPUs (AMD EPYC).", "r²SCAN relaxation, 127 runs (165 atoms): 132 to 909 s each on 16 vCPUs (AMD EPYC, Intel Xeon).", "HSE06 single point, 4 runs (165 atoms): 714 to 772 s each on 16 vCPUs (Intel Xeon)."]}